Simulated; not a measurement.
{"molecule": "PdH(acac)", "what": "The cross section and rate for the ionisation of (acetylacetonato)hydridopalladium by electrons, with its polarisability, in the gas", "formula": "C5H8O2Pd", "ligands": {"acac": "acetylacetonato"}, "about": "Each species is calculated as one molecule in vacuum, in its lowest form found. Molecules are chosen to fill series, and some have never been made.", "series": ["The ions of MH(acac), in the gas", "The ions of Pd(acac)X, in the gas", "The ions of PdHX, in the gas", "The ions of PdH₂₋ₙ(acac)ₙ, in the gas"], "method": {"structure": "The lowest form found of the neutral, a singlet, from starts that the learned potential OrbMol-v2 proposed. It was relaxed in ωB97X-D3(BJ), in PySCF.", "cross_section": "The binary-encounter-Bethe (BEB) model of Kim and Rudd (Phys. Rev. A 50, 3954), a formula with no fitted constant, on the binding and kinetic energies of Hartree–Fock orbitals from PySCF 2.15.1. Those are in def2-TZVP. The level with the largest share (98%) of the orbital that ωB97X-D3(BJ)'s ion lacks is moved to ωB97M-V's vertical ionisation energy, as is any that lies above that, and the others keep Hartree–Fock's energies, which are often too deep. The rates depend strongly on those levels, so they're rougher than the peak. It's the total over all the ions that a collision gives, but leaves out excitation followed by autoionisation. Orbitals of like energies are listed together. Atoms beyond Ne have that basis uncontracted, and SBKJC core potentials, after Huo and Kim (Chem. Phys. Lett. 319, 576). Ionisation from those cores is left out.", "on_G₀W₀'s_levels": "The same sum, on ωB97X-D3(BJ)'s orbitals in that basis, with their binding energies from PySCF's G₀W₀ (density-fitted, by analytic continuation), and with no level moved. Each estimates a band of the photoelectron spectrum, without spin–orbit coupling, though beyond about 20 eV a real band often breaks up into satellites. Levels that DFT puts deeper than 40 eV only keep DFT's energies, and are marked so. A level's make-up is Löwdin's, in the free atoms' orbitals.", "dipole_and_polarisability": "ωB97M-V without its VV10 term, in PySCF, with all electrons in x2c-TZVPPall and diffuse functions. The polarisability is the electronic part alone, from the dipole in small static fields."}, "checks_against_measurements": ["On 1 measured peak cross section of a transition metal's compound, BEB on Hartree–Fock's levels is off by 0.30 Å² (2.0%), but that is too few to judge. BEB on G₀W₀'s levels is off by 9.7%.", "The rates, and the cross sections away from the peak, aren't checked.", "On 23 measured first photoelectron bands of transition metals' compounds (mostly closed shells), G₀W₀ is off by a mean of 0.25 eV (2.6%) and at most 0.7 eV, which passes the limit of 5% that was set beforehand. Their deeper levels aren't checked.", "On 16 measured polarisabilities (of hydrides, halides, three metallocenes and OsO4), ωB97M-V is off by a mean of 0.31 Å³ (3.6%), which passes the limit of 6% that was set beforehand, as do its trends. It had no case like this one, so this counts as unchecked."], "vertical_ionisation_energy_eV": {"ωB97M-V": 8.46, "PBE0-D3(BJ)": 8.39, "r²SCAN-D4": 8.28, "B2GP-PLYP-D3(BJ)": 8.57}, "Hartree–Fock_orbitals_[binding_eV,kinetic_eV,electrons]": [[9.1, 39.2, 2, "moved to the ionisation energy"], [10.5, 54.1, 2], [11.7, 65.5, 2], [12.2, 78.1, 2], [12.7, 78.0, 2], [12.8, 65.2, 2], [13.1, 62.6, 2], [14.1, 67.7, 2], [14.4, 52.8, 2], [14.6, 44.1, 2], [14.9, 33.2, 2], [15.3, 32.6, 2], [15.5, 41.4, 2], [16.2, 33.1, 2], [16.4, 48.7, 2], [16.7, 33.2, 2], [18.1, 38.2, 2], [18.7, 49.9, 2], [20.1, 53.3, 2], [21.9, 47.0, 2], [25.9, 37.6, 2], [27.5, 40.0, 2], [28.9, 44.4, 2], [37.4, 70.3, 4], [69.7, 70.6, 6], [109.1, 44.8, 2], [306.6, 435.9, 10], [559.2, 794.4, 4]], "BEB_cross_section_Å²": {"10 eV": 0.269, "12 eV": 0.757, "15 eV": 2.12, "20 eV": 5.8, "30 eV": 11.7, "50 eV": 17.2, "70 eV": 18.8, "100 eV": 18.9, "200 eV": 15.7, "500 eV": 9.6, "1000 eV": 5.92}, "its_peak": {"eV": 84, "Å²": 19.0}, "BEB_rate_coefficient_for_Maxwellian_electrons_m³_per_s": {"kT = 2 eV": {"value": 4.5e-16, "with_the_methods'_highest_and_lowest_ionisation_energies": [4.3e-16, 4.9e-16]}, "kT = 3 eV": {"value": 3.4e-15, "with_the_methods'_highest_and_lowest_ionisation_energies": [3.3e-15, 3.5e-15]}, "kT = 5 eV": {"value": 2.2e-14, "with_the_methods'_highest_and_lowest_ionisation_energies": [2.1e-14, 2.2e-14]}, "kT = 10 eV": {"value": 1.2e-13, "with_the_methods'_highest_and_lowest_ionisation_energies": [1.2e-13, 1.2e-13]}}, "on_G₀W₀'s_levels": {"G₀W₀_levels_[binding_eV,kinetic_eV,electrons,make-up]": [[8.6, 48.1, 2, "53% C 2p, 36% O 2p"], [9.1, 65.1, 2, "49% Pd 4d, 24% O 2p"], [9.8, 80.1, 2, "84% Pd 4d"], [10.0, 62.5, 2, "50% O 2p, 21% Pd 4d"], [10.3, 79.7, 4, "80% Pd 4d"], [11.6, 64.1, 2, "39% Pd 4d, 32% O 2p"], [12.4, 48.8, 2, "32% Pd 4d, 31% H 1s"], [12.7, 49.7, 2, "47% O 2p, 26% C 2p"], [13.2, 40.5, 2, "40% C 2p, 30% O 2p"], [14.0, 36.3, 4, "50% C 2p, 32% H 1s"], [14.3, 37.2, 2, "47% C 2p, 29% H 1s"], [14.6, 48.3, 2, "46% C 2p, 40% O 2p"], [15.1, 32.2, 4, "57% C 2p, 20% O 2p"], [16.2, 36.4, 2, "55% C 2p"], [16.6, 50.9, 2, "41% O 2p, 36% C 2p"], [17.7, 53.8, 2, "44% O 2p"], [19.3, 47.4, 2, "39% C 2p, 27% C 2s"], [22.6, 38.6, 2, "44% C 2s, 30% C 2p"], [23.9, 41.1, 2, "48% C 2s, 22% C 2p"], [24.6, 45.3, 2, "54% C 2s, 22% C 2p"], [31.5, 71.0, 4, "57% O 2s"], [60.7, 70.9, 6, "99% Pd 4p", "DFT's"], [96.0, 45.4, 2, "99% Pd 4s", "DFT's"], [280.5, 435.5, 10, "99% C 1s", "DFT's"], [523.1, 793.8, 4, "100% O 1s", "DFT's"]], "BEB_cross_section_Å²": {"10 eV": 0.309, "12 eV": 1.39, "15 eV": 3.65, "20 eV": 8.47, "30 eV": 15.4, "50 eV": 21.3, "70 eV": 22.8, "100 eV": 22.6, "200 eV": 18.5, "500 eV": 11.2, "1000 eV": 6.86}, "its_peak": {"eV": 80, "Å²": 22.9}, "BEB_rate_coefficient_for_Maxwellian_electrons_m³_per_s": {"kT = 2 eV": 7.2e-16, "kT = 3 eV": 5.2e-15, "kT = 5 eV": 3.2e-14, "kT = 10 eV": 1.6e-13}, "agreement": "Its first level, at 8.61 eV, is 2% above ωB97M-V's vertical ionisation energy. Its peak is 21% above that on Hartree–Fock's levels, and its rate at kT = 3 eV is 56% above theirs."}, "in_ωB97M-V": {"dipole_moment_D": 1.97, "mean_polarisability_Å³": 15.9}, "atoms_in_ωB97X-D3(BJ)_Å": "Pd 0.000 0.000 0.000; H 1.383 -0.229 -0.583; C -0.022 -3.229 2.743; C -0.499 -2.012 1.983; O 0.365 -1.587 1.140; C -1.773 -1.497 2.260; C -2.401 -0.377 1.664; C -3.791 0.007 2.119; O -1.901 0.357 0.765; H 0.912 -2.979 3.269; H -0.764 -3.590 3.467; H 0.211 -4.031 2.026; H -2.346 -2.023 3.025; H -4.182 -0.659 2.900; H -3.769 1.041 2.497; H -4.467 -0.009 1.251", "run_times": ["ωB97X-D3(BJ) relaxations of a neutral species, with its vibrations, and its single points in four functionals and with spin–orbit coupling, and its ions at that structure, its Hartree–Fock orbitals and its dipole in small fields, in PySCF (16 atoms): 801 s on 8 vCPUs (Intel Xeon).", "ωB97X-D3(BJ) single points of a neutral and its cation, with the neutral's Hartree–Fock orbitals and G0W0 levels, in PySCF (16 atoms): 128 s on 8 vCPUs (Intel Xeon)."]}